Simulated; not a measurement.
{"formula": "(H3O)VF6", "space_group": "P-1", "property": "refractive index and optical absorption", "method": {"name": "r²SCAN+rVV10 by independent particles, moved to HSE06's gap, without excitons, local fields, phonons or spin–orbit coupling", "program": "dft", "known_error": "In our tests on three crystals of molecules or rare-gas atoms the refractive index was 6 to 9% too high, partly because their relaxed cells are denser than the measured ones."}, "notes": ["The onsets rest on HSE06's gap, which is too narrow in such crystals, and leave out excitons, which lower a real edge and so take back much of that error, or reverse it. In our two tests, that gap lay 0.3 and 0.4 eV above the measured edge of absorption.", "Coordinates of k are in the reciprocal axes of the conventional cell.", "The remaining notes are on the crystal's structure and ground state.", "In a wide-gap oxide of Ti, V, Nb, Ta, Mo or W, the gap in r²SCAN+rVV10 is typically 0 to 15% below the measured edge of absorption, by our tests."], "caution": "The crystal's structure or ground state is in some doubt; see the notes after the results.", "values": {"refractive_index_at_long_wavelengths": 1.69, "electronic_permittivity": 2.85, "refractive_index_at_589_nm": 1.73, "refractive_index_at_589_nm_by_polarisation": {"at 39° from a": 1.71, "at 36° from c": 1.73, "at 10° from b": 1.74}, "birefringence_at_long_wavelengths": 0.03, "birefringence_at_589_nm": 0.03, "abbe_number": 25, "onset_of_direct_absorption_at_1_per_μm_eV": 5.09, "onset_above_band_gap_eV": 0.06, "onset_of_direct_absorption_at_10_per_μm_eV": 5.2, "direct_absorption_at_589_nm_per_μm": 0, "efficiency_of_an_ideal_solar_cell_0.5_μm_thick_by_direct_absorption_percent": 0.0}, "structure": {"cell": {"a": 4.709, "b": 6.389, "c": 7.386, "alpha": 87.65, "beta": 86.43, "gamma": 78.79}, "sites": [["V", "2i", 0.0208, 0.2418, 0.2417], ["O", "2i", 0.4818, 0.2637, 0.7445], ["H", "2i", 0.3743, 0.6406, 0.2619], ["H", "2i", 0.4232, 0.2289, 0.8732], ["H", "2i", 0.4401, 0.8686, 0.3233], ["F", "2i", 0.0787, 1.0022, 0.799], ["F", "2i", 0.2494, 0.6955, 0.5871], ["F", "2i", 0.1993, 0.6263, 0.9265], ["F", "2i", 0.1533, 0.48, 0.2857], ["F", "2i", 0.3211, 0.1808, 0.0714], ["F", "2i", 0.2715, 0.0952, 0.4008]], "relaxed_in": "r²SCAN+rVV10", "starting_structure": "a guess, made by putting other elements into another crystal's structure, and relaxing or resizing it with learned potentials"}, "ground_state": {"method": "r²SCAN+rVV10", "program": "dft", "energy_above_hull_meV_per_atom": 0, "magnetic_order": "none"}, "notes_on_the_results": {"notes": ["Every transition is moved up by 1.49 eV, which makes the least direct gap 5.04 eV, as in HSE06. That is also its band gap, to within 0.02 eV.", "The transition across r²SCAN+rVV10's least direct gap, at a point near k = (0, 0.17, −0.07), is forbidden or nearly so: its Kane energy 2|p|²/m is under 0.01 eV. No transition at that point up to 3.0 eV higher has a mean Kane energy of 1 eV.", "The polarisations' onsets lie close together: their spread, from where one reaches 1 per μm to where all do, is 0.07 eV.", "Up to 12 eV, the mean ε₂, smoothed by 0.1 eV, has peaks of 7.5 at 6.0 eV, 1.6 at 7.2 eV, 3.6 at 8.8 eV and 4.5 at 10.2 eV.", "The remaining notes are on the crystal's structure and ground state.", "The crystal's relaxation moved far from the starting structure."]}, "run_times": {"this_property": ["HSE06 single point with band energies (22 atoms, 24 k-points, bands at 10 k-points): 17 s on 16 vCPUs (Intel Xeon).", "r²SCAN+rVV10 single point with independent-particle optics (22 atoms, 80 k-points, 40-point k-mesh for the optics, 128 bands, k·p interpolation between the k-points): 29 s on 16 vCPUs (Intel Xeon).", "r²SCAN+rVV10 single point with independent-particle optics (22 atoms, 80 k-points, 1 k-point for the optics, 44 empty bands): 29 s on 16 vCPUs (Intel Xeon).", "Together these used 20 vCPU-minutes."]}}